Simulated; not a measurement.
{"formula": "PbB2O3F2", "space_group": "P31m", "property": "second-order optical susceptibility", "method": {"name": "r²SCAN perturbation theory to third order, for the electrons at low frequency with the ions held", "program": "The DFT code, with our own scripts for the figures over directions", "known_error": "In our tests on 17 crystals with gaps over 1.5 eV in r²SCAN, a main entry was typically 15% from the one measured with infrared light and at worst 3 times it, in NaNO₂, and small entries were far rougher."}, "notes": ["The response has local fields but no excitons, and keeps r²SCAN's own gap, which is about 6.0 eV on its k-mesh, though a mesh can miss the band edges.", "d is half of χ⁽²⁾, in Voigt's notation with x along a and z along c. Symmetry, and Kleinman's at low frequency, gives the entries that aren't listed, and all change sign in the inverted crystal.", "A powder's d is Kurtz and Perry's root mean square over orientations, which ignores phase matching. The largest d is a size, without its sign.", "Miller's ratio is the powder's d over the cube of the mean linear susceptibility.", "Where a cation has a lone pair, as Pb, Bi and Sn can, r²SCAN can greatly overstate the polar distortion, as it did in PbTiO₃ and Sn₂P₂S₆.", "The tests that give the known error had no compound of Pb.", "The values leave out spin–orbit coupling.", "The remaining notes are on the crystal's structure and ground state.", "The gap in r²SCAN is typically 20 to 30% too narrow, by our tests.", "With spin–orbit coupling a gap in r²SCAN is usually too narrow, so it needn't be nearer the real one than the gap without."], "structure": {"cell": {"a": 4.527, "c": 4.716}, "sites": [["Pb", "1a", 0, 0, 0], ["B", "2b", "1/3", "2/3", 0.4364], ["O", "3c", 0.3998, 0, 0.3381], ["F", "2b", "1/3", "2/3", 0.7451]], "relaxed_in": "r²SCAN", "starting_structure": "a calculated one from the Open Quantum Materials Database"}, "values": {"powder_d_pm_per_V": 1.81, "largest_d_with_pump_and_harmonic_polarised_alike_pm_per_V": 2.27, "light_polarised_for_that_d": "at θ = 74° from z and φ = 0° from x", "d_pm_per_V": {"d11": 2.07, "d33": 1.99, "d31": 0.51}, "refractive_indices_for_light_polarised": {"across c": 1.798, "along c": 1.805}, "miller_ratio_pm_per_V": 0.16}, "ground_state": {"method": "r²SCAN", "program": "dft", "energy_above_hull_meV_per_atom": 0, "magnetic_order": "none"}, "run_times": {"this_property": ["r²SCAN DFPT Raman tensors and χ⁽²⁾ with their ground state (8 atoms, 4×4×4 k-mesh, further k-points of its own for the field's response): 16 s on 16 vCPUs (Intel Xeon)."]}}